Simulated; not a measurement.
{"series": "Permittivity and gap: rock-salt MO with 8 Be for M in 16 formula units, with its cations in a quasi-random order, stress-free", "what_changes": "M", "about": "These values are gathered from the members' own records, and the series may have further members that aren't given here. A pair of members is compared in the methods that have both. The methods disagree on it if two put it in opposite orders, each by more than any stated margin, and it's otherwise too close to tell if one is within that margin. Signs are counted likewise. A percentage is null where the mean size is within the margin. Agreement between methods doesn't show that they're right.", "quantities": [{"quantity": "1000 over the mean static permittivity", "methods_and_checks": [{"for": ["Ca"], "about": "DFT in VASP at 0 K, in small ordered cells, from structures that the learned potential PET-MAD proposed. Each functional has its own relaxations. Of the checks against measurements that bear on such cells, r²SCAN+rVV10 passed 2 and missed 1, as the members' records say. It missed the check of changes with doping and alloying. A doped cell is one arrangement in one shape of cell, either of which can decide the sign of a change."}, {"for": ["Mg"], "about": "DFT in VASP at 0 K, in small ordered cells, from structures that the learned potential PET-MAD proposed. Each functional has its own relaxations. Of the checks against measurements that bear on such cells, r²SCAN+rVV10 passed 2 and missed 1, as the members' records say. It missed the check of changes with doping and alloying. A doped cell is one arrangement in one shape of cell, either of which can decide the sign of a change. Measured films of about Mg₁₃Be₃O₁₆ have a permittivity of 18 (Lee and others), nearly twice MgO's, which this method misses: r²SCAN+rVV10 gives about 9.6, against MgO's 9.5."}], "members": [{"member": "Ca", "note": "As the cell repeats, its added Be atoms form an endless network of sites under 4 Å apart. By formal charges, its ions' shifts give a polarisation in µC/cm² of 46.2 in r²SCAN+rVV10, 45.8 in PBEsol and 46.6 in the LDA. Its own record lists a doubt.", "r²SCAN+rVV10": 99.1, "PBEsol": 93.4, "LDA": 99.3}, {"member": "Mg", "note": "As the cell repeats, its added Be atoms form an endless network of sites under 4 Å apart. By formal charges, its ions' shifts give a polarisation in µC/cm² of 40.5 in r²SCAN+rVV10, 40.6 in PBEsol and 41.1 in the LDA. Its own record lists a doubt.", "r²SCAN+rVV10": 111.7, "PBEsol": 106.8, "LDA": 110.1}], "agreement": {"margin": 0.8, "all methods": {"on_each_member's_sign": {"agree": 2, "disagree": 0}, "on_each_pair's_order": {"agree": 1, "disagree": 0}}, "PBEsol against r²SCAN+rVV10": {"on_each_member's_sign": {"agree": 2, "disagree": 0}, "on_each_pair's_order": {"agree": 1, "disagree": 0}, "mean_difference": -5.3, "mean_absolute_difference_as_percent_of_the_mean_size": 5.0, "mean_absolute_difference_in_changes_between_members_as_percent_of_their_mean_size": 6.3}, "LDA against r²SCAN+rVV10": {"on_each_member's_sign": {"agree": 2, "disagree": 0}, "on_each_pair's_order": {"agree": 1, "disagree": 0}, "mean_difference": -0.7, "mean_absolute_difference_as_percent_of_the_mean_size": 0.9, "mean_absolute_difference_in_changes_between_members_as_percent_of_their_mean_size": 14.3}}}, {"quantity": "the permittivity between fields of ±1 MV/cm along the most polarisable axis", "methods_and_checks": ["DFT in VASP at 0 K, in small ordered cells, from structures that the learned potential PET-MAD proposed. Each functional has its own relaxations. For such cells it has no check against measurements. A doped cell is one arrangement in one shape of cell, either of which can decide the sign of a change."], "members": [{"member": "Ca", "note": "As the cell repeats, its added Be atoms form an endless network of sites under 4 Å apart. Its own record lists a doubt.", "r²SCAN+rVV10": 11.4, "PBEsol": 12.5, "LDA": 11.7}, {"member": "Mg", "note": "As the cell repeats, its added Be atoms form an endless network of sites under 4 Å apart. Its own record lists a doubt.", "r²SCAN+rVV10": 9.4, "PBEsol": 9.75, "LDA": 9.47}], "agreement": {"margin": 0.3, "all methods": {"on_each_member's_sign": {"agree": 2, "disagree": 0}, "on_each_pair's_order": {"agree": 1, "disagree": 0}}, "PBEsol against r²SCAN+rVV10": {"on_each_member's_sign": {"agree": 2, "disagree": 0}, "on_each_pair's_order": {"agree": 1, "disagree": 0}, "mean_difference": 0.725, "mean_absolute_difference_as_percent_of_the_mean_size": 7.0, "mean_absolute_difference_in_changes_between_members_as_percent_of_their_mean_size": 37.5}, "LDA against r²SCAN+rVV10": {"on_each_member's_sign": {"agree": 2, "disagree": 0}, "on_each_pair's_order": {"agree": 1, "disagree": 0}, "mean_difference": 0.185, "mean_absolute_difference_as_percent_of_the_mean_size": 1.8, "mean_absolute_difference_in_changes_between_members_as_percent_of_their_mean_size": 11.5}}}, {"quantity": "the gap, in eV", "methods_and_checks": ["DFT in VASP at 0 K, in small ordered cells, from structures that the learned potential PET-MAD proposed. Each functional has its own relaxations, but for the hybrids and any G₀W₀, which are on the r²SCAN+rVV10 structures. Of the checks against measurements that bear on such cells, HSE06 passed 1 and missed none, as the members' records say. A doped cell is one arrangement in one shape of cell, either of which can decide the sign of a change."], "members": [{"member": "Ca", "note": "As the cell repeats, its added Be atoms form an endless network of sites under 4 Å apart. Its own record lists a doubt.", "r²SCAN+rVV10": 4.25, "PBEsol": 3.78, "LDA": 3.86, "HSE06": 5.38, "dielectric-dependent hybrid": 6.58}, {"member": "Mg", "note": "As the cell repeats, its added Be atoms form an endless network of sites under 4 Å apart. Its own record lists a doubt.", "r²SCAN+rVV10": 5.13, "PBEsol": 4.3, "LDA": 4.52, "HSE06": 6.22, "dielectric-dependent hybrid": 7.71}], "agreement": {"margin": 0.02, "all methods": {"on_each_member's_sign": {"agree": 2, "disagree": 0}, "on_each_pair's_order": {"agree": 1, "disagree": 0}}, "PBEsol against r²SCAN+rVV10": {"on_each_member's_sign": {"agree": 2, "disagree": 0}, "on_each_pair's_order": {"agree": 1, "disagree": 0}, "mean_difference": -0.65, "mean_absolute_difference_as_percent_of_the_mean_size": 13.9, "mean_absolute_difference_in_changes_between_members_as_percent_of_their_mean_size": 40.9}, "LDA against r²SCAN+rVV10": {"on_each_member's_sign": {"agree": 2, "disagree": 0}, "on_each_pair's_order": {"agree": 1, "disagree": 0}, "mean_difference": -0.5, "mean_absolute_difference_as_percent_of_the_mean_size": 10.7, "mean_absolute_difference_in_changes_between_members_as_percent_of_their_mean_size": 25.0}, "HSE06 against r²SCAN+rVV10": {"on_each_member's_sign": {"agree": 2, "disagree": 0}, "on_each_pair's_order": {"agree": 1, "disagree": 0}, "mean_difference": 1.11, "mean_absolute_difference_as_percent_of_the_mean_size": 23.7, "mean_absolute_difference_in_changes_between_members_as_percent_of_their_mean_size": 4.5}, "dielectric-dependent hybrid against r²SCAN+rVV10": {"on_each_member's_sign": {"agree": 2, "disagree": 0}, "on_each_pair's_order": {"agree": 1, "disagree": 0}, "mean_difference": 2.46, "mean_absolute_difference_as_percent_of_the_mean_size": 52.3, "mean_absolute_difference_in_changes_between_members_as_percent_of_their_mean_size": 28.4}}}]}